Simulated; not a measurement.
{"formula": "SnO2", "space_group": "P4_2/mnm", "property": "Seebeck coefficient against doping and temperature", "of": {"carriers": "holes"}, "method": {"name": "Boltzmann equation at a constant relaxation time, on HSE06's bands with spin–orbit coupling, as our own script fitted them to its levels and r²SCAN's", "program": "The DFT code and BoltzTraP2 26.3.1", "known_error": "In our only tests with gaps over 1 eV in r²SCAN, on three oxides and TiCoSb, whose gaps reach 2.2 eV, it fell short of all 14 measured coefficients, typically by a third."}, "notes": ["BoltzTraP2 interpolated the bands from 105 k-points that symmetry leaves distinct, and misses further points near the edges by about 1 meV.", "Each mass is that of one parabolic band with as many holes and the same conductivity or Seebeck coefficient.", "The values without an axis are for grains of all orientations side by side.", "While one sign of carrier conducts, the coefficient depends on how the relaxation time changes with energy, and not on its length. The second set of values has scattering in proportion to the density of states, which in doped crystals missed measurements by more, nearly always falling short, and sometimes had the wrong sign.", "Doping only moves the Fermi level in the static crystal's bands, which is crude at 10²¹ per cm³. Phonon drag and polarons are left out, and whether the crystal can be so doped or so heated isn't calculated.", "The remaining notes are on the crystal's structure and ground state.", "The gap of an oxide of Zn, Cd, In or tetravalent Sn in r²SCAN is often half the real one."], "caution": "Some of these results are doubtful; see the notes after them.", "structure": {"cell": {"a": 4.76, "c": 3.201}, "sites": [["Sn", "2a", 0, 0, 0], ["O", "4f", 0.3059, 0.3059, 0]], "relaxed_in": "r²SCAN", "starting_structure": "a measured one from the Crystallography Open Database"}, "values": {"net_doping_per_cm3": [1e+18, 1e+19, 1e+20, 1e+21], "seebeck_coefficient_microvolt_per_K": {"300 K": [538, 342, 162, 52], "600 K": [641, 443, 252, 103], "900 K": [712, 514, 320, 159]}, "seebeck_coefficient_with_scattering_by_density_of_states_microvolt_per_K": {"300 K": [477, 282, 111, 19], "600 K": [573, 375, 186, 41], "900 K": [630, 432, 238, 70]}, "seebeck_coefficient_by_axis_microvolt_per_K": {"a": {"300 K": [537, 341, 162, 50], "600 K": [638, 441, 250, 98], "900 K": [707, 509, 315, 152]}, "c": {"300 K": [540, 344, 164, 56], "600 K": [646, 449, 258, 115], "900 K": [724, 526, 332, 173]}}, "conductivity_over_relaxation_time_1e18_per_ohm_m_s": {"300 K": [0.018, 0.18, 1.7, 14], "600 K": [0.016, 0.16, 1.6, 13], "900 K": [0.014, 0.14, 1.4, 12]}, "conductivity_over_relaxation_time_by_axis_1e18_per_ohm_m_s": {"a": {"300 K": [0.02, 0.2, 1.9, 15], "600 K": [0.017, 0.17, 1.7, 14], "900 K": [0.015, 0.15, 1.5, 12]}, "c": {"300 K": [0.015, 0.15, 1.4, 12], "600 K": [0.014, 0.14, 1.3, 12], "900 K": [0.012, 0.12, 1.2, 11]}}, "fermi_level_below_the_valence_band_top_eV": {"300 K": [-0.1, -0.04, 0.04, 0.21], "600 K": [-0.26, -0.14, -0.01, 0.19], "900 K": [-0.44, -0.26, -0.08, 0.15]}, "conductivity_mass_in_electron_masses": {"300 K": [1.5, 1.5, 1.6, 2.0], "600 K": [1.8, 1.8, 1.8, 2.2], "900 K": [2.0, 2.0, 2.0, 2.4]}, "seebeck_mass_in_electron_masses": {"300 K": [1.4, 1.4, 1.5, 1.7], "600 K": [1.6, 1.6, 1.6, 1.9], "900 K": [1.8, 1.8, 1.9, 2.2]}, "highest_power_factor_over_relaxation_time_1e10_W_per_m_K2_s": {"300 K": 4.7, "600 K": 14, "900 K": 30}, "doping_at_that_power_factor_per_cm3": {"300 K": 2e+20, "600 K": 7e+20, "900 K": 1e+21}, "seebeck_coefficient_at_that_power_factor_microvolt_per_K": {"300 K": 128, "600 K": 122, "900 K": 159}, "gap_of_these_bands_eV": 2.85}, "ground_state": {"method": "r²SCAN", "program": "dft", "energy_above_hull_meV_per_atom": 0, "magnetic_order": "none"}, "notes_on_the_results": {"notes": ["The bands are r²SCAN's, corrected by a fit to HSE06's own levels at 64 k-points. Near the edges the fit misses a point that is left out of it by about 3 meV, on average.", "The bands have a gap of 2.85 eV, against a gap of 1.77 eV in r²SCAN with spin–orbit coupling.", "Within 0.3 eV of their top, the valence bands have maxima at Γ (one valley).", "The highest power factor is sought among the dopings of 10¹⁷ to 10²¹ per cm³ that give the coefficient the carriers' own sign, and leave the Fermi level within 0.5 eV of the gap. At 900 K it is still rising at one of those limits."]}, "run_times": {"this_property": ["r²SCAN+SOC single point with band energies, 6 runs (6 atoms, 175 k-points): from 13 s (bands at 6 k-points) to 31 s (bands at 64 k-points) on 4 vCPUs, summing to 2.3 min.", "Gaussian-process model of a hybrid's correction to the bands, 3 runs: 2 s each on 4 vCPUs (AMD EPYC), summing to 6 s.", "HSE06+SOC single point with band energies, 2 runs (6 atoms, 64 k-points, light settings): 2.8 min (bands at 20 k-points) and 5.3 min (bands at 28 k-points) on 16 vCPUs (AMD EPYC).", "BoltzTraP2, band interpolation and Boltzmann transport (6 atoms, 6 bands, 105 irreducible k-points): 16 s on 4 vCPUs (AMD EPYC).", "BoltzTraP2, band interpolation and search for valleys (6 atoms, 6 bands, 105 irreducible k-points): 11 s on 4 vCPUs (AMD EPYC).", "Together these used 2.3 vCPU-hours."]}}